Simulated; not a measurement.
{"material": "amorphous Co₇₆P₂₄", "nominal_atomic_percent": {"Co": 76.0, "P": 24.0}, "how_its_cells_were_made": "The learned potential PET-OMat-S 1.0 cooled 4 melts of about 100 atoms (starting temperature 1600 to 1800 K) at 18 to 19 K/ps, with its pressure corrected to DFT's, to 45% of their starting temperature, and then to 300 K in a few ps. VASP, in r²SCAN at one k-point, with collinear spin from a ferromagnetic start, then relaxed each glass's atoms and volume at 0 K. So fast a quench leaves more disorder than a real glass has, and the composition may really crystallise or unmix.", "cell": "Number 1 of 4. One cell's values scatter about the glass's.", "atoms_in_the_cell": {"Co": 76, "P": 24}, "structure": {"method": "A learned potential's quench, relaxed in r²SCAN by VASP.", "cubic_cell_side_angstrom": 10.275, "positions_angstrom": {"Co": [[8.36, 8.6, 8.39], [9.52, 1.87, 6.53], [8.2, 6.25, 4.71], [3.91, 1.76, 9.55], [5.81, 9.04, 4.36], [4.53, 9.7, 9.88], [2.87, 1.66, 6.8], [5.93, 3.5, 1.76], [5.4, 1.25, 7.62], [0.74, 9.47, 4.43], [9.01, 8.67, 1.81], [3.58, 9.6, 7.54], [0.32, 4.43, 9.74], [1.94, 7.39, 4.37], [3.21, 9.27, 3.53], [3.72, 5.77, 7.57], [9.08, 6.41, 9.7], [9.13, 2.54, 9.58], [2.79, 4.26, 9.52], [9.03, 4.14, 5.53], [5.0, 9.1, 1.98], [7.14, 2.98, 7.08], [1.0, 2.75, 8.13], [6.98, 7.59, 2.77], [4.92, 6.05, 9.64], [7.0, 5.84, 0.75], [5.68, 8.16, 8.26], [5.12, 3.78, 8.2], [5.69, 1.08, 1.4], [8.17, 0.4, 0.45], [1.61, 1.03, 2.97], [6.62, 4.21, 5.1], [1.98, 7.58, 7.13], [7.3, 8.07, 6.19], [8.36, 9.17, 4.25], [8.76, 6.0, 7.21], [8.93, 4.47, 0.98], [0.11, 6.56, 1.37], [6.19, 5.65, 7.04], [7.95, 1.27, 2.95], [1.53, 4.53, 1.38], [7.11, 0.56, 5.72], [3.42, 2.67, 1.62], [6.12, 5.44, 3.12], [1.97, 9.07, 9.57], [2.53, 4.98, 3.75], [6.98, 8.3, 0.29], [1.27, 3.59, 5.69], [4.53, 5.36, 5.2], [5.78, 2.15, 3.92], [0.44, 0.22, 0.86], [10.18, 4.85, 3.34], [0.98, 10.16, 6.81], [1.51, 2.22, 0.14], [9.96, 7.45, 3.61], [2.95, 0.12, 1.12], [10.05, 8.51, 10.04], [3.95, 5.21, 1.58], [8.0, 3.81, 3.16], [4.41, 0.56, 5.29], [0.29, 5.93, 5.43], [9.98, 2.37, 4.08], [3.34, 7.72, 0.84], [9.78, 8.06, 6.03], [1.62, 6.5, 9.69], [7.92, 0.97, 8.16], [3.19, 2.48, 4.27], [4.18, 7.09, 3.38], [4.28, 7.68, 5.96], [4.8, 3.0, 6.04], [1.31, 8.67, 2.08], [10.03, 2.46, 1.69], [1.1, 5.23, 7.62], [6.48, 2.29, 9.66], [10.11, 0.43, 8.9], [7.58, 4.43, 9.01]], "P": [[3.58, 7.69, 8.81], [8.97, 9.96, 6.66], [4.54, 4.0, 3.49], [1.24, 1.39, 5.28], [0.09, 7.3, 8.1], [2.06, 0.77, 8.65], [2.95, 3.7, 7.36], [8.49, 6.07, 2.4], [2.46, 5.77, 5.8], [4.79, 3.79, 0.04], [4.11, 0.88, 3.02], [1.48, 3.2, 3.05], [5.59, 9.49, 6.57], [9.84, 0.23, 2.88], [6.56, 10.06, 9.29], [5.31, 6.99, 1.4], [9.4, 3.87, 7.7], [7.07, 6.64, 8.85], [6.05, 6.84, 4.85], [2.12, 6.53, 2.23], [7.79, 2.55, 1.17], [7.89, 2.37, 4.88], [7.05, 9.71, 2.31], [2.6, 9.18, 5.64]]}}, "density": {"method": "The volume that VASP's r²SCAN gave after the learned potential's quench.", "known_error": "Against 31 measured amorphous metals it was 3% high on average, and its root-mean-square error in a change was 9%.", "g_per_cm3": 8.0}}